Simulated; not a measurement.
{"subject": "Diffusion of one Cr adatom on W(100)", "series": ["Adatoms on W(100), in which the adatom changes", "Cr adatoms on metals' bcc (100) faces, in which the substrate's metal changes"], "substrate": "The cell has W₉₆ and one adatom, in 12.65 × 12.65 Å at 90°, and is 23.4 Å high. It was cut from the bcc crystal (a = 3.162 Å in r²SCAN+rVV10), and its lowest 32 atoms are held. The clean slab was relaxed in each semilocal method, also from one random shake, after which it distorted by up to 0.27 Å in r²SCAN+rVV10 (which lowers the cell by 1.60 eV). Each method keeps its own lowest structure, and the others' began from r²SCAN+rVV10's. No other reconstruction was tried, whatever the real face does.", "method": {"r²SCAN+rVV10": "Plane-wave PAW in the DFT code, with a cutoff of 510 eV (the middle of a smooth one), 3 × 3 k-points centred on Γ, Gaussian smearing of 0.15 eV extrapolated to zero, and a dipole correction. Spin is collinear, with a free moment. Each site and saddle is converged to 0.03 eV/Å on DFT's own forces, and each saddle's DFT curvature along its path is negative or nearly zero, unless a doubt says otherwise. Forces had an SCF tolerance of 1e-6 eV an atom, which is looser than the default. Each energy had the default, and the program's search for lower electronic states. In a magnetic slab that search keeps the order of the slab's moments.", "PBEsol": "Converged in the same way at its own lattice constant (-0.2%), with a cutoff of 420 eV. r²SCAN+rVV10's points didn't give its barriers, so it had a search of its own, from those paths.", "RPBE": "Converged in the same way at its own lattice constant (+1.1%), with a cutoff of 420 eV. Its points began at r²SCAN+rVV10's, and it had no search of its own for other sites or paths.", "search": "The learned potential PET-OMat-S v1.0.0, corrected to this case's 119 r²SCAN+rVV10 points, proposed the structures. From 9 unlike places it found 1 site and traced 2 paths between sites, and 3 exchanges with one surface atom, of which DFT followed the lowest if it came within about 0.6 eV of the hops. Every energy here is DFT's, but which sites a saddle joins, and the stability of each point in other directions, rest on that corrected potential.", "left_out": "The energies have no zero-point or thermal part, and no spin–orbit coupling. The cell is neutral, and the surface has no defects but those named."}, "known_errors": ["Against 87 measured barriers on flat faces, mostly of metals, r²SCAN+rVV10's median error is 26% (0.08 eV), more often too high than too low, which misses our mark of 20%. Between cases that share an adatom or a substrate and differ by over 0.1 eV, it has the right order in 169 of 186 pairs, with a mean error of 47% of the mean difference. The measurements have errors too, and those of different laboratories sometimes differ severalfold. On the 67 that all three have, the median errors are 25% in r²SCAN+rVV10, 26% in PBEsol and 19% in RPBE.", "Against 26 measured adsorption energies of metal atoms, nearly all on metals, r²SCAN+rVV10's median error is 26% (0.53 eV; always guessing the measured median gives 15%), and it binds too strongly in 21. That misses our mark of 10%.", "A harder search from other starts, begun on another potential, was made for 24 random cases of this sort. It changed none of 31 barriers by over 0.03 eV, and 2 more had a value in only one of the searches. Rearranged structures are only met by chance, and it met one over 0.1 eV below the usual search's lowest in 1 of those cases. In one its lowest site was 1.6 eV (20%) higher.", "In 15 random cases on flat metals, two more layers with a finer k-mesh and more vacuum changed barriers by a mean of 0.01 eV (2% of their mean size) and at most 0.03 eV, and adsorption energies by a mean of 0.04 eV (1% or less of their mean size) and at most 0.14 eV. In 1 case the larger cell gave no barrier. In one more the two cells' lowest sites were unlike structures, 2.8 eV apart.", "In 11 random cases on flat metals, a wider cell changed barriers by a mean of 0.01 eV (3% of their mean size) and at most 0.07 eV, and adsorption energies by a mean of 0.04 eV (1% of their mean size) and at most 0.11 eV. In one more the two cells' lowest sites were unlike structures, 1.1 eV apart."], "meanings": "An adsorption energy is from the clean slab and the free atom, and is negative where the atom binds. A barrier for hopping is the highest saddle on the lowest route that was found from the adatom's lowest site to a copy of it, less that site's energy. A structure counts as rearranged, and not as a site, if an atom of the slab has left its place, or if the adatom lies over 2 Å below where it would touch the slab from above (by covalent radii). In an exchange the adatom takes a surface atom's place, and that atom becomes the adatom. Its barrier also counts from the lowest site.", "doubts": ["Some of these results are doubtful; see the notes after them."], "energies_eV": {"barrier for hopping, in the easiest direction": {"r²SCAN+rVV10": 0.707, "RPBE": 0.931}, "barrier for hopping, in any other direction": {"r²SCAN+rVV10": 0.885, "RPBE": 1.058}, "barrier for exchange with a surface atom": {"r²SCAN+rVV10": 1.698, "RPBE": 1.74}, "adsorption energy": {"r²SCAN+rVV10": -3.432, "PBEsol": -4.443, "RPBE": -3.252}}, "not_found": ["PBEsol has no barrier for hopping in the easiest direction, as it didn't converge on the starting site.", "PBEsol has no barrier for hopping in any other direction, as it didn't converge on the starting site."], "agreement_between_methods": ["The barrier for hopping spans 0.224 eV among these 2 methods, or 27% of their mean size.", "The adsorption energy spans 1.191 eV among these 3 methods, or 32% of their mean size.", "Of the easiest hop and exchange, the easiest hop is lower in r²SCAN+rVV10 and RPBE.", "They agree on the sign of each energy that more than one of them gives."], "rates_per_second": {"about": "At 25, 100, 250 and 400 °C, for crossing one copy of that saddle from the site that its barrier counts from, by transition-state theory with no tunnelling or recrossing. Every method takes r²SCAN+rVV10's prefactors, which treat the adatom alone, on a held slab, as a quantum harmonic oscillator. The prefactors haven't been checked against measurements, and an error of 0.1 eV in a barrier changes a rate 49-fold at 25 °C and 5.6-fold at 400 °C.", "hopping, in the easiest direction": {"prefactor": "5.1e12, 5.1e12, 5.0e12, 5.0e12 (from vibrations of 4.1, 4.2 and 4.5 THz at the site, and 3.6 and 4.4 THz across the saddle)", "r²SCAN+rVV10": "5.7e0, 1.4e3, 7.8e5, 2.5e7", "RPBE": "9.3e-4, 1.3e0, 5.4e3, 5.4e5", "fastest_over_slowest": "6.1e3, 1.1e3, 1.4e2, 48"}, "hopping, in any other direction": {"prefactor": "6.5e12, 6.5e12, 6.4e12, 6.4e12 (from vibrations of 4.1, 4.2 and 4.5 THz at the site, and 2.6 and 4.8 THz across the saddle)", "r²SCAN+rVV10": "7.2e-3, 7.2e0, 1.9e4, 1.5e6", "RPBE": "8.6e-6, 3.3e-2, 4.1e2, 7.7e4", "fastest_over_slowest": "8.4e2, 2.2e2, 46, 20"}, "exchange with a surface atom": {"prefactor": "5.1e12, 5.1e12, 5.0e12, 5.0e12 (assumed to be that for hopping in the easiest direction, so these rates may be tenfold off or more)", "r²SCAN+rVV10": "1.0e-16, 5.9e-11, 2.2e-4, 9.7e-1", "RPBE": "2.0e-17, 1.6e-11, 8.7e-5, 4.7e-1", "fastest_over_slowest": "5.1, 3.7, 2.5, 2.1"}}, "routes_in_r²SCAN+rVV10": {"barrier for hopping, in the easiest direction": "On the corrected potential the route has 2 moves, of 3.0 and 3.0 Å, and advances by (3.2, 3.2) Å.", "barrier for hopping, in any other direction": "On the corrected potential the route has 2 moves, of 3.0 and 3.3 Å, and advances by (-3.2, 3.2) Å.", "barrier for exchange with a surface atom": "On the corrected potential the W atom that is pushed out ends 4.6 Å from where the adatom was."}, "sites_and_saddles_in_r²SCAN+rVV10": {"lowest site": {"place": "0.2 Å from a fourfold hollow", "nearest_neighbours_A": "1 W at 2.62, 2 W at 2.69, 1 W at 2.78, 1 W at 2.92", "height_over_the_clean_slab's_outermost_atom_A": 1.44, "most_displaced_atom_of_the_slab": "W, by 0.17 Å", "adatom's_Hirshfeld_moment_muB": 3.47, "cell's_moment_muB": 15.85, "change_in_the_work_function_eV": -0.11, "atoms_around_the_adatom_A": "Cr 0.00 0.00 0.00; W 1.54 -1.54 -1.46; W 1.72 1.48 -1.44; W -1.48 -1.72 -1.44; W -1.69 1.69 -1.42; W 0.02 -0.02 -2.92"}, "saddle of the hop in the easiest direction": {"energy_over_the_lowest_site_eV": 0.707, "place": "a bridge", "nearest_neighbours_A": "2 W at 2.66", "height_over_the_clean_slab's_outermost_atom_A": 1.98, "most_displaced_atom_of_the_slab": "W, by 0.10 Å", "adatom's_Bader_charge_e": 0.27, "adatom's_Hirshfeld_moment_muB": -4.33, "cell's_moment_muB": 9.54, "change_in_the_work_function_eV": -0.21, "adatom's_rough_share_of_the_motion_along_the_path": 0.98, "atoms_around_the_adatom_A": "Cr 0.00 0.00 0.00; W 1.77 -0.17 -1.98; W -1.77 0.17 -1.98; W 1.39 -2.88 -1.94; W -1.39 2.89 -1.94; W -0.03 -1.55 -3.49; W 0.03 1.55 -3.49; W -1.39 -3.30 -1.97; W 1.39 3.30 -1.97"}, "saddle of the hop in another direction": {"energy_over_the_lowest_site_eV": 0.885, "place": "a bridge", "nearest_neighbours_A": "2 W at 2.69", "height_over_the_clean_slab's_outermost_atom_A": 2.31, "most_displaced_atom_of_the_slab": "W, by 0.06 Å", "adatom's_Bader_charge_e": 0.21, "adatom's_Hirshfeld_moment_muB": 4.51, "cell's_moment_muB": 18.05, "change_in_the_work_function_eV": -0.35, "adatom's_rough_share_of_the_motion_along_the_path": 1.0, "atoms_around_the_adatom_A": "Cr 0.00 0.00 0.00; W 1.39 0.16 -2.29; W -1.39 -0.18 -2.29; W 1.76 2.91 -2.28; W -1.76 -2.93 -2.28; W -0.02 1.60 -3.80; W 0.02 -1.61 -3.80"}, "saddle of the exchange": {"energy_over_the_lowest_site_eV": 1.698, "nearest_neighbours_A": "2 W at 2.71, 2 W at 2.74", "height_over_the_clean_slab's_outermost_atom_A": 1.11, "most_displaced_atom_of_the_slab": "W, by 1.41 Å, with its neighbours 1 W at 2.40, 1 W at 2.56, 1 W at 2.69 Å", "adatom's_Bader_charge_e": 0.25, "adatom's_Hirshfeld_moment_muB": 3.99, "cell's_moment_muB": 4.68, "change_in_the_work_function_eV": 0.01, "adatom's_rough_share_of_the_motion_along_the_path": 0.36, "atoms_around_the_adatom_A": "Cr 0.00 0.00 0.00; W -1.04 2.23 -1.14; W 2.27 -1.01 -1.10; W -2.04 -1.74 -0.56; W 0.47 0.75 -2.60; W 1.90 2.45 -1.12; W 0.41 -2.38 -2.54; W -2.67 0.69 -2.52"}, "end of the exchange": {"nearest_neighbours_A": "1 W at 2.63, 2 W at 2.74, 1 W at 2.76, 1 W at 2.79, 1 W at 3.02, 1 W at 3.06, 1 W at 3.07", "height_over_the_clean_slab's_outermost_atom_A": 0.13, "most_displaced_atom_of_the_slab": "W, by 2.75 Å, with its neighbours 1 W at 2.52, 1 W at 2.53, 1 W at 2.54, 1 Cr at 2.63, 1 W at 2.95 Å", "place": "in the place of the atom that it pushed out", "adatom's_Bader_charge_e": 0.52, "adatom's_Hirshfeld_moment_muB": 3.25, "cell's_moment_muB": 2.76, "change_in_the_work_function_eV": -0.34, "atoms_around_the_adatom_A": "Cr 0.00 0.00 0.00; W -1.61 -1.63 1.29; W -1.53 1.62 -1.59; W -1.54 -1.54 -1.66; W 1.62 -1.54 -1.61; W 1.64 1.61 -1.59; W -3.01 -0.07 -0.13; W 0.11 3.05 -0.18; W -0.06 -3.06 -0.13; W 0.04 0.04 -3.18; W 3.37 -0.11 -0.16"}}, "in_the_other_searches": {"PBEsol": {"lowest site": {"place": "0.3 Å from a fourfold hollow", "nearest_neighbours_A": "1 W at 2.44, 2 W at 2.47, 1 W at 2.48, 1 W at 2.82", "size_of_the_adatom's_moment_muB": 0.0}}}, "clean_surface": {"work_function_eV": {"r²SCAN+rVV10": 4.43, "PBEsol": 4.42, "RPBE": 4.17}, "top_layer's_d_band_centre_from_the_Fermi_level_eV": {"r²SCAN+rVV10": {"W": 0.11}}, "largest_Hirshfeld_moment_of_an_atom_muB": {"r²SCAN+rVV10": 0.46, "PBEsol": 0.0, "RPBE": 0.0}}, "free_atom": {"moment_muB": {"r²SCAN+rVV10": 6.0, "PBEsol": 6.0, "RPBE": 6.0}}, "notes_on_the_results": {"doubts": ["For the clean slab, the program warned in r²SCAN+rVV10 that a lower electronic state was seen but not reached.", "The methods give the adatom unlike spins at its lowest site, with 3.5 μB in r²SCAN+rVV10, 0.0 μB in PBEsol and 0.0 μB in RPBE.", "The clean slab is magnetic in r²SCAN+rVV10 (up to 0.46 μB on an atom), but not in PBEsol and RPBE. That magnetism may be an error of the functional, which its values then carry."]}, "run_times": ["r²SCAN+rVV10 relaxation of a bulk metal in the DFT code (1 atoms): 9 s on 8 vCPUs (AMD EPYC).", "r²SCAN+rVV10 relaxation of a clean slab (96 atoms): 1,709 s on 16 vCPUs (AMD EPYC).", "search for sites and paths on the learned potential PET-OMat-S v1.0.0 (97 atoms): 363 s on 8 vCPUs (AMD EPYC).", "r²SCAN+rVV10 single points that steer the search in the DFT code, 12 runs (97 atoms): 42 to 133 s each on one H100.", "search for sites and paths on the learned potential PET-OMat-S v1.0.0, corrected to the DFT points so far, 8 runs (97 atoms): 135 to 2,885 s each on 8 vCPUs (AMD EPYC, Intel Xeon).", "r²SCAN+rVV10 points that settle a minimum, and its search for lower states, in the DFT code, 4 runs (97 atoms): 176 to 324 s each on one H100.", "r²SCAN+rVV10 points that settle a saddle, and its search for lower states, in the DFT code, 9 runs (97 atoms): 209 to 517 s each on one H100.", "r²SCAN+rVV10 single point of a clean slab, with the search for lower states, in the DFT code (96 atoms): 168 s on one H100.", "r²SCAN+rVV10 states of a free atom in the DFT code (1 atoms): 31 s on 8 vCPUs (AMD EPYC).", "r²SCAN+rVV10 single points for the adatom's vibrations in the DFT code, 3 runs (97 atoms): 54 to 76 s each on one H100.", "PBEsol relaxation of a bulk metal in the DFT code (1 atoms): 8 s on 8 vCPUs (AMD EPYC).", "PBEsol relaxation of a clean slab, 2 runs (96 atoms): 51 to 537 s each on 16 vCPUs (AMD EPYC).", "PBEsol single point of a clean slab, with the search for lower states, in the DFT code (96 atoms): 509 s on 16 vCPUs (AMD EPYC).", "PBEsol states of a free atom in the DFT code (1 atoms): 10 s on 8 vCPUs (AMD EPYC).", "PBEsol points that settle a minimum, and its search for lower states, in the DFT code, 5 runs (97 atoms): 67 to 125 s each on one H100.", "PBEsol points that settle a saddle, and its search for lower states, in the DFT code, 25 runs (97 atoms): 49 to 228 s each on one H100.", "PBEsol single points that steer the search in the DFT code, 13 runs (97 atoms): 12 to 22 s each on one H100.", "search for sites and paths on the learned potential PET-OMat-S v1.0.0, corrected to the DFT points so far, 12 runs (97 atoms): 1,268 to 8,908 s each on 16 vCPUs (AMD EPYC, Intel Xeon).", "RPBE relaxation of a bulk metal in the DFT code (1 atoms): 7 s on 8 vCPUs (AMD EPYC).", "RPBE relaxation of a clean slab, 2 runs (96 atoms): 40 to 506 s each on 16 vCPUs (AMD EPYC).", "RPBE single point of a clean slab, with the search for lower states, in the DFT code (96 atoms): 444 s on 16 vCPUs (AMD EPYC).", "RPBE states of a free atom in the DFT code (1 atoms): 10 s on 8 vCPUs (AMD EPYC).", "RPBE points that settle a minimum, and its search for lower states, in the DFT code (97 atoms): 109 s on one H100.", "RPBE points that settle a saddle, and its search for lower states, in the DFT code, 3 runs (97 atoms): 81 to 181 s each on one H100."]}